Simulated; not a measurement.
{"material": "amorphous Al₁O₀.₆N₀.₆ on 4H-SiC", "family": "amorphous insulators on GaN and silicon carbide", "design": {"channel": "4H-SiC", "host": "Al", "guest": null, "share": 0.1, "nitrogen": 0.5}, "what": "one periodic stack of amorphous Al₁O₀.₆N₀.₆ and 4H-SiC(0001), with two interfaces", "formula": "Al57C120H24N39O39Si120", "method": "Quenched from the melt with the learned potential PET-MAD, and partly relaxed in r²SCAN with the channel's inner planes held. The barriers use this stack's line-up, HSE06 edges for the channel, and dielectric-dependent PBE0 edges for the vibrating glass. The channel is two mirrored halves, whose backs are capped with hydrogen and face each other across a gap.", "check_against_measurements": {"summary": "Barriers for holes were compared with 18 photoemission values from three groups, mostly of simple oxides on GaN. A change of insulator within one group's values was 0.63 eV off, against 1.03 eV for predicting no change, but among the metal oxides alone it was hardly better than predicting no change. Barriers for electrons failed the same check (1.6 eV off, no better than no change), and oxynitrides, the interface's own dipole and the other properties are unchecked.", "properties": {"barrier for holes": {"bar": "missed, with an error in a change of 0.63 eV, where 0.5 was allowed and predicting no change gives 1.03", "least_change_taken_as_resolved": "0.65 eV"}}, "failed": {"barrier for electrons": "an error in a change of 1.63 eV, against a bar of 0.50 and 1.60 for predicting no change"}}, "known_limit": "Against 12 measured cases on GaN and SiC, ten of this method's conduction edges were within about 0.8 eV, as often high as low. MgO's was about 3 eV too low, and that of an oxide of Al and Ti 1.5 eV too high. So a change in the barrier for electrons between insulators was no better than predicting none.", "caveats": ["By our own rule, a cell is partly crystallised if its cations' strongest Bragg peak is over half a perfect crystal's. Glassy ones have 0.15 to 0.4 of it, and some lie between.", "The hybrid's gaps of these glasses can miss those of real films by about 2 eV either way. Silica's is 9.9 eV against a measured 8.9 (Afanas'ev and Stesmans, 2000), and MgO's barriers on GaN are 2.3 eV for holes and 0.1 for electrons, against a measured 1.2 and 2.8 (Supardan and colleagues, 2019)."], "against_photoemission": "This very pair wasn't compared. In the check's Al₂O₃ on 4H-SiC, the insulator's conduction edge over the channel's valence edge is 0.82 eV below one group's measured value, and the barrier for holes is 0.71 eV above one group's measured value. Nitrogen moves the valence edge, and this design may miss by another amount.", "quench_ps": 13.8, "partly_crystallised": false, "strongest_bragg_peak_of_the_cations": 0.331, "barriers_ev": {"electrons": 0.058, "holes": 1.5}, "r2scan_gap_at_one_k_point_ev": 2.811, "largest_force_left_ev_angstrom": 0.07, "structure_from_learned_potential": {"lattice_angstrom": [[9.228, 5.328, 0.0], [-9.228, 5.328, 0.0], [0.0, 0.0, 44.905]], "sites_fractional": [["Si", 0.0046, 0.5033, 0.6081], ["Si", 0.1692, 0.8431, 0.613], ["Si", 0.0017, 0.0003, 0.6097], ["Si", 0.166, 0.3365, 0.6123], ["Si", 0.3335, 0.6701, 0.6117], ["Si", 0.3364, 0.1724, 0.6093], ["Si", 0.5003, 0.5018, 0.6132], ["Si", 0.6695, 0.8351, 0.6115], ["Si", 0.5002, 0.0066, 0.6112], ["Si", 0.6696, 0.3388, 0.6086], ["Si", 0.834, 0.6675, 0.6093], ["Si", 0.8348, 0.1684, 0.6088], ["C", 0.1695, 0.6738, 0.5973], ["C", 0.3351, 0.0043, 0.596], ["C", 0.1669, 0.1697, 0.5966], ["C", 0.3353, 0.5035, 0.5975], ["C", 0.5022, 0.838, 0.598], ["C", 0.5027, 0.3396, 0.5962], ["C", 0.6657, 0.6674, 0.597], ["C", 0.8344, 0.0013, 0.5968], ["C", 0.6682, 0.1694, 0.596], ["C", 0.8371, 0.5034, 0.5954], ["C", 0.0009, 0.8342, 0.5963], ["C", 0.0008, 0.3342, 0.5955], ["Si", 0.1676, 0.6686, 0.5547], ["Si", 0.3333, 0.0003, 0.5544], ["Si", 0.1667, 0.1674, 0.5545], ["Si", 0.3342, 0.5006, 0.5551], ["Si", 0.5001, 0.8339, 0.555], ["Si", 0.5001, 0.3349, 0.5542], ["Si", 0.6654, 0.6663, 0.5546], ["Si", 0.8333, 0.9999, 0.5542], ["Si", 0.6664, 0.1667, 0.554], ["Si", 0.834, 0.5006, 0.5537], ["Si", 0.0007, 0.8334, 0.5543], ["Si", 0.0005, 0.3332, 0.5539], ["C", 0.1667, 0.5, 0.5403], ["C", 0.3333, 0.8333, 0.5403], ["C", 0.1667, 1.0, 0.5403], ["C", 0.3333, 0.3333, 0.5403], ["C", 0.5, 0.6667, 0.5403], ["C", 0.5, 0.1667, 0.5403], ["C", 0.6667, 0.5, 0.5403], ["C", 0.8333, 0.8333, 0.5403], ["C", 0.6667, 1.0, 0.5403], ["C", 0.8333, 0.3333, 0.5403], ["C", 0.0, 0.6667, 0.5403], ["C", 0.0, 0.1667, 0.5403], ["Si", 0.1667, 0.5, 0.4981], ["Si", 0.3333, 0.8333, 0.4981], ["Si", 0.1667, 1.0, 0.4981], ["Si", 0.3333, 0.3333, 0.4981], ["Si", 0.5, 0.6667, 0.4981], ["Si", 0.5, 0.1667, 0.4981], ["Si", 0.6667, 0.5, 0.4981], ["Si", 0.8333, 0.8333, 0.4981], ["Si", 0.6667, 1.0, 0.4981], ["Si", 0.8333, 0.3333, 0.4981], ["Si", 0.0, 0.6667, 0.4981], ["Si", 0.0, 0.1667, 0.4981], ["C", 0.1667, 0.6667, 0.4841], ["C", 0.3333, 0.0, 0.4841], ["C", 0.1667, 0.1667, 0.4841], ["C", 0.3333, 0.5, 0.4841], ["C", 0.5, 0.8333, 0.4841], ["C", 0.5, 0.3333, 0.4841], ["C", 0.6667, 0.6667, 0.4841], ["C", 0.8333, 0.0, 0.4841], ["C", 0.6667, 0.1667, 0.4841], ["C", 0.8333, 0.5, 0.4841], ["C", 0.0, 0.8333, 0.4841], ["C", 0.0, 0.3333, 0.4841], ["Si", 0.1667, 0.6667, 0.442], ["Si", 0.3333, 0.0, 0.442], ["Si", 0.1667, 0.1667, 0.442], ["Si", 0.3333, 0.5, 0.442], ["Si", 0.5, 0.8333, 0.442], ["Si", 0.5, 0.3333, 0.442], ["Si", 0.6667, 0.6667, 0.442], ["Si", 0.8333, 0.0, 0.442], ["Si", 0.6667, 0.1667, 0.442], ["Si", 0.8333, 0.5, 0.442], ["Si", 0.0, 0.8333, 0.442], ["Si", 0.0, 0.3333, 0.442], ["C", 1.0, 0.5, 0.4282], ["C", 0.1667, 0.8333, 0.4282], ["C", 0.0, 0.0, 0.4282], ["C", 0.1667, 0.3333, 0.4282], ["C", 0.3333, 0.6667, 0.4282], ["C", 0.3333, 0.1667, 0.4282], ["C", 0.5, 0.5, 0.4282], ["C", 0.6667, 0.8333, 0.4282], ["C", 0.5, 1.0, 0.4282], ["C", 0.6667, 0.3333, 0.4282], ["C", 0.8333, 0.6667, 0.4282], ["C", 0.8333, 0.1667, 0.4282], ["Si", 1.0, 0.5, 0.386], ["Si", 0.1667, 0.8333, 0.386], ["Si", 0.0, 0.0, 0.386], ["Si", 0.1667, 0.3333, 0.386], ["Si", 0.3333, 0.6667, 0.386], ["Si", 0.3333, 0.1667, 0.386], ["Si", 0.5, 0.5, 0.386], ["Si", 0.6667, 0.8333, 0.386], ["Si", 0.5, 1.0, 0.386], ["Si", 0.6667, 0.3333, 0.386], ["Si", 0.8333, 0.6667, 0.386], ["Si", 0.8333, 0.1667, 0.386], ["C", 0.1667, 0.6667, 0.3719], ["C", 0.3333, 0.0, 0.3719], ["C", 0.1667, 0.1667, 0.3719], ["C", 0.3333, 0.5, 0.3719], ["C", 0.5, 0.8333, 0.3719], ["C", 0.5, 0.3333, 0.3719], ["C", 0.6667, 0.6667, 0.3719], ["C", 0.8333, 0.0, 0.3719], ["C", 0.6667, 0.1667, 0.3719], ["C", 0.8333, 0.5, 0.3719], ["C", 0.0, 0.8333, 0.3719], ["C", 0.0, 0.3333, 0.3719], ["H", 0.1667, 0.6667, 0.3481], ["H", 0.3333, 0.0, 0.3481], ["H", 0.1667, 0.1667, 0.3481], ["H", 0.3333, 0.5, 0.3481], ["H", 0.5, 0.8333, 0.3481], ["H", 0.5, 0.3333, 0.3481], ["H", 0.6667, 0.6667, 0.3481], ["H", 0.8333, 0.0, 0.3481], ["H", 0.6667, 0.1667, 0.3481], ["H", 0.8333, 0.5, 0.3481], ["H", 0.0, 0.8333, 0.3481], ["H", 0.0, 0.3333, 0.3481], ["Si", 0.003, 0.4983, 0.0021], ["Si", 0.1697, 0.8398, 0.9983], ["Si", 0.9948, 0.0019, 0.9999], ["Si", 0.1701, 0.3347, 0.002], ["Si", 0.3274, 0.6656, 0.9975], ["Si", 0.3324, 0.1737, 0.9993], ["Si", 0.5066, 0.5018, 0.999], ["Si", 0.6639, 0.8273, 0.9971], ["Si", 0.497, 0.0037, 0.0006], ["Si", 0.6647, 0.3308, 0.9999], ["Si", 0.8369, 0.6647, 0.9981], ["Si", 0.832, 0.1641, 0.0025], ["C", 0.1662, 0.6696, 0.0137], ["C", 0.3325, 0.0049, 0.014], ["C", 0.1637, 0.1658, 0.0143], ["C", 0.3376, 0.5037, 0.0128], ["C", 0.4968, 0.8327, 0.0116], ["C", 0.5009, 0.3348, 0.0141], ["C", 0.67, 0.666, 0.0134], ["C", 0.8287, 0.9958, 0.0143], ["C", 0.6657, 0.1668, 0.015], ["C", 0.834, 0.498, 0.0137], ["C", 0.9998, 0.8354, 0.0124], ["C", 0.002, 0.3322, 0.0152], ["Si", 0.1671, 0.668, 0.0558], ["Si", 0.333, 0.0008, 0.0559], ["Si", 0.1661, 0.166, 0.0563], ["Si", 0.3349, 0.5015, 0.0556], ["Si", 0.4993, 0.8328, 0.0549], ["Si", 0.5003, 0.3337, 0.056], ["Si", 0.6675, 0.6667, 0.0554], ["Si", 0.8321, 0.9983, 0.0561], ["Si", 0.666, 0.1667, 0.0566], ["Si", 0.833, 0.4999, 0.056], ["Si", 0.9997, 0.8336, 0.0553], ["Si", 0.0004, 0.3331, 0.0569], ["C", 0.1667, 0.5, 0.07], ["C", 0.3333, 0.8333, 0.07], ["C", 0.1667, 1.0, 0.07], ["C", 0.3333, 0.3333, 0.07], ["C", 0.5, 0.6667, 0.07], ["C", 0.5, 0.1667, 0.07], ["C", 0.6667, 0.5, 0.07], ["C", 0.8333, 0.8333, 0.07], ["C", 0.6667, 1.0, 0.07], ["C", 0.8333, 0.3333, 0.07], ["C", 0.0, 0.6667, 0.07], ["C", 0.0, 0.1667, 0.07], ["Si", 0.1667, 0.5, 0.1121], ["Si", 0.3333, 0.8333, 0.1121], ["Si", 0.1667, 1.0, 0.1121], ["Si", 0.3333, 0.3333, 0.1121], ["Si", 0.5, 0.6667, 0.1121], ["Si", 0.5, 0.1667, 0.1121], ["Si", 0.6667, 0.5, 0.1121], ["Si", 0.8333, 0.8333, 0.1121], ["Si", 0.6667, 1.0, 0.1121], ["Si", 0.8333, 0.3333, 0.1121], ["Si", 0.0, 0.6667, 0.1121], ["Si", 0.0, 0.1667, 0.1121], ["C", 0.1667, 0.6667, 0.1262], ["C", 0.3333, 0.0, 0.1262], ["C", 0.1667, 0.1667, 0.1262], ["C", 0.3333, 0.5, 0.1262], ["C", 0.5, 0.8333, 0.1262], ["C", 0.5, 0.3333, 0.1262], ["C", 0.6667, 0.6667, 0.1262], ["C", 0.8333, 0.0, 0.1262], ["C", 0.6667, 0.1667, 0.1262], ["C", 0.8333, 0.5, 0.1262], ["C", 0.0, 0.8333, 0.1262], ["C", 0.0, 0.3333, 0.1262], ["Si", 0.1667, 0.6667, 0.1682], ["Si", 0.3333, 0.0, 0.1682], ["Si", 0.1667, 0.1667, 0.1682], ["Si", 0.3333, 0.5, 0.1682], ["Si", 0.5, 0.8333, 0.1682], ["Si", 0.5, 0.3333, 0.1682], ["Si", 0.6667, 0.6667, 0.1682], ["Si", 0.8333, 0.0, 0.1682], ["Si", 0.6667, 0.1667, 0.1682], ["Si", 0.8333, 0.5, 0.1682], ["Si", 0.0, 0.8333, 0.1682], ["Si", 0.0, 0.3333, 0.1682], ["C", 1.0, 0.5, 0.1821], ["C", 0.1667, 0.8333, 0.1821], ["C", 0.0, 0.0, 0.1821], ["C", 0.1667, 0.3333, 0.1821], ["C", 0.3333, 0.6667, 0.1821], ["C", 0.3333, 0.1667, 0.1821], ["C", 0.5, 0.5, 0.1821], ["C", 0.6667, 0.8333, 0.1821], ["C", 0.5, 1.0, 0.1821], ["C", 0.6667, 0.3333, 0.1821], ["C", 0.8333, 0.6667, 0.1821], ["C", 0.8333, 0.1667, 0.1821], ["Si", 1.0, 0.5, 0.2243], ["Si", 0.1667, 0.8333, 0.2243], ["Si", 0.0, 0.0, 0.2243], ["Si", 0.1667, 0.3333, 0.2243], ["Si", 0.3333, 0.6667, 0.2243], ["Si", 0.3333, 0.1667, 0.2243], ["Si", 0.5, 0.5, 0.2243], ["Si", 0.6667, 0.8333, 0.2243], ["Si", 0.5, 1.0, 0.2243], ["Si", 0.6667, 0.3333, 0.2243], ["Si", 0.8333, 0.6667, 0.2243], ["Si", 0.8333, 0.1667, 0.2243], ["C", 0.1667, 0.6667, 0.2383], ["C", 0.3333, 0.0, 0.2383], ["C", 0.1667, 0.1667, 0.2383], ["C", 0.3333, 0.5, 0.2383], ["C", 0.5, 0.8333, 0.2383], ["C", 0.5, 0.3333, 0.2383], ["C", 0.6667, 0.6667, 0.2383], ["C", 0.8333, 0.0, 0.2383], ["C", 0.6667, 0.1667, 0.2383], ["C", 0.8333, 0.5, 0.2383], ["C", 0.0, 0.8333, 0.2383], ["C", 0.0, 0.3333, 0.2383], ["H", 0.1667, 0.6667, 0.2622], ["H", 0.3333, 0.0, 0.2622], ["H", 0.1667, 0.1667, 0.2622], ["H", 0.3333, 0.5, 0.2622], ["H", 0.5, 0.8333, 0.2622], ["H", 0.5, 0.3333, 0.2622], ["H", 0.6667, 0.6667, 0.2622], ["H", 0.8333, 0.0, 0.2622], ["H", 0.6667, 0.1667, 0.2622], ["H", 0.8333, 0.5, 0.2622], ["H", 0.0, 0.8333, 0.2622], ["H", 0.0, 0.3333, 0.2622], ["N", 0.8664, 0.4063, 0.9109], ["Al", 0.5831, 0.7698, 0.8433], ["Al", 0.8205, 0.2343, 0.7203], ["N", 0.7198, 0.0701, 0.9149], ["N", 0.5542, 0.7979, 0.8032], ["O", 0.9903, 0.018, 0.9619], ["O", 0.0015, 0.48, 0.9648], ["O", 0.0186, 0.906, 0.8593], ["O", 0.3209, 0.9612, 0.8073], ["O", 0.6715, 0.453, 0.7533], ["O", 0.2906, 0.6448, 0.9613], ["Al", 0.5071, 0.1849, 0.6637], ["Al", 0.3131, 0.3254, 0.6677], ["N", 0.2083, 0.1483, 0.6991], ["Al", 0.5573, 0.9098, 0.7222], ["N", 0.6681, 0.3247, 0.9605], ["O", 0.8565, 0.5916, 0.8727], ["Al", 0.7988, 0.6577, 0.8148], ["O", 0.16, 0.0389, 0.9183], ["Al", 0.7044, 0.1133, 0.7797], ["Al", 0.4398, 0.1945, 0.8746], ["O", 0.4998, 0.0254, 0.6479], ["N", 0.448, 0.337, 0.8469], ["Al", 0.5866, 0.2842, 0.7357], ["O", 0.17, 0.5732, 0.9127], ["Al", 0.2892, 0.3145, 0.8253], ["N", 0.6691, 0.8099, 0.9599], ["Al", 0.1292, 0.4449, 0.9411], ["Al", 0.8464, 0.4765, 0.9475], ["Al", 0.0149, 0.5802, 0.8905], ["O", 0.6831, 0.061, 0.6997], ["Al", 0.9834, 0.7867, 0.7691], ["Al", 0.8397, 0.3412, 0.6607], ["O", 0.7364, 0.4648, 0.8096], ["N", 0.6096, 0.1358, 0.812], ["Al", 0.5436, 0.9513, 0.8973], ["Al", 0.2402, 0.7622, 0.7288], ["Al", 0.6879, 0.6599, 0.9388], ["O", 0.235, 0.907, 0.7479], ["O", 0.6955, 0.8761, 0.7416], ["O", 0.8612, 0.9365, 0.6931], ["Al", 0.8204, 0.7823, 0.672], ["O", 0.8301, 0.1708, 0.647], ["N", 0.6331, 0.2549, 0.8659], ["N", 0.7762, 0.6326, 0.702], ["Al", 0.0848, 0.6369, 0.8211], ["N", 0.8484, 0.0629, 0.7882], ["N", 0.1812, 0.8566, 0.9602], ["Al", 0.8154, 0.4396, 0.7741], ["O", 0.5486, 0.2981, 0.6969], ["Al", 0.1455, 0.933, 0.8871], ["N", 0.7017, 0.6898, 0.8478], ["Al", 0.0407, 0.1158, 0.7796], ["N", 0.0687, 0.5361, 0.8559], ["O", 0.0493, 0.2667, 0.9186], ["Al", 0.2556, 0.5665, 0.8525], ["Al", 0.2793, 0.7992, 0.6716], ["N", 0.168, 0.3472, 0.6499], ["O", 0.4982, 0.7225, 0.7034], ["Al", 0.0008, 0.8195, 0.9369], ["O", 0.4831, 0.5188, 0.7412], ["O", 0.5298, 0.5011, 0.9621], ["N", 0.6758, 0.3415, 0.6469], ["Al", 0.9408, 0.5774, 0.7092], ["O", 0.4984, 0.0316, 0.9639], ["Al", 0.0909, 0.5368, 0.7653], ["O", 0.3889, 0.8867, 0.7048], ["Al", 0.6851, 0.1271, 0.8486], ["N", 0.6783, 0.8334, 0.6507], ["O", 0.1663, 0.1297, 0.8111], ["N", 0.3294, 0.1931, 0.9611], ["N", 0.2852, 0.6911, 0.8198], ["O", 0.5261, 0.9799, 0.7581], ["Al", 0.6623, 0.481, 0.6732], ["O", 0.1765, 0.3757, 0.8403], ["Al", 0.6738, 0.1548, 0.9479], ["N", 0.5011, 0.503, 0.6548], ["N", 0.952, 0.1821, 0.7246], ["Al", 0.8547, 0.7609, 0.8758], ["Al", 0.4428, 0.8944, 0.8208], ["Al", 0.3803, 0.6382, 0.7916], ["Al", 0.798, 0.953, 0.9358], ["Al", 0.1567, 0.9579, 0.8272], ["O", 0.0007, 0.987, 0.6463], ["N", 0.7794, 0.7223, 0.7766], ["N", 0.1371, 0.6488, 0.6964], ["N", 0.5603, 0.9267, 0.8577], ["O", 0.8206, 0.1548, 0.9663], ["N", 0.6002, 0.4838, 0.907], ["Al", 0.1694, 0.0304, 0.6645], ["Al", 0.5013, 0.6814, 0.6651], ["O", 0.2887, 0.0292, 0.8616], ["N", 0.4047, 0.1939, 0.7558], ["N", 0.8603, 0.3887, 0.6982], ["N", 0.0291, 0.972, 0.7528], ["N", 0.9781, 0.6126, 0.751], ["Al", 0.7728, 0.0136, 0.6717], ["Al", 0.6027, 0.3032, 0.8273], ["Al", 0.6869, 0.6156, 0.741], ["N", 0.9875, 0.4475, 0.7981], ["N", 0.0856, 0.7619, 0.9069], ["N", 0.7347, 0.2578, 0.7536], ["Al", 0.3935, 0.0255, 0.7714], ["Al", 0.8849, 0.9903, 0.7306], ["Al", 0.8871, 0.2433, 0.9001], ["O", 0.8751, 0.2195, 0.8588], ["N", 0.3423, 0.1829, 0.6477], ["Al", 0.3344, 0.0349, 0.9412], ["O", 0.1954, 0.2711, 0.7563], ["N", 0.849, 0.6511, 0.959], ["O", 0.1724, 0.3343, 0.965], ["Al", 0.2289, 0.7441, 0.9324], ["O", 0.0035, 0.485, 0.6449], ["O", 0.3751, 0.455, 0.7964], ["Al", 0.1457, 0.1711, 0.9425], ["Al", 0.5417, 0.5206, 0.8686], ["Al", 0.1363, 0.2581, 0.7174], ["N", 0.1803, 0.8696, 0.6509], ["Al", 0.3868, 0.3589, 0.7641], ["Al", 0.161, 0.5055, 0.6696], ["Al", 0.7277, 0.4233, 0.8888], ["O", 0.8207, 0.6552, 0.6459], ["O", 0.3823, 0.8982, 0.9156], ["O", 0.2491, 0.4388, 0.7018], ["N", 0.8369, 0.8222, 0.9139], ["Al", 0.2179, 0.0667, 0.7358], ["Al", 0.0013, 0.3635, 0.8349], ["Al", 0.5085, 0.3407, 0.94], ["Al", 0.724, 0.8634, 0.7813], ["N", 0.0181, 0.7645, 0.8103], ["Al", 0.3721, 0.579, 0.7254], ["N", 0.331, 0.6732, 0.6508], ["O", 0.4341, 0.6104, 0.8639], ["O", 0.4522, 0.1793, 0.9141], ["N", 0.2839, 0.6337, 0.7541]]}, "structure_after_r2scan": {"lattice_angstrom": [[9.228, 5.328, 0.0], [-9.228, 5.328, 0.0], [0.0, 0.0, 44.905]], "sites_fractional": [["Si", 0.9992, 0.5006, 0.6073], ["Si", 0.1672, 0.8405, 0.6128], ["Si", 0.0016, 0.0047, 0.6101], ["Si", 0.1643, 0.3387, 0.6116], ["Si", 0.333, 0.6696, 0.6111], ["Si", 0.333, 0.1714, 0.6099], ["Si", 0.5028, 0.5017, 0.6123], ["Si", 0.6719, 0.8337, 0.6126], ["Si", 0.4978, 0.003, 0.6112], ["Si", 0.667, 0.3352, 0.609], ["Si", 0.8343, 0.6664, 0.6096], ["Si", 0.8335, 0.1646, 0.609], ["C", 0.1671, 0.671, 0.5971], ["C", 0.3334, 0.0035, 0.5962], ["C", 0.1666, 0.1715, 0.5964], ["C", 0.336, 0.5035, 0.5972], ["C", 0.503, 0.8368, 0.5983], ["C", 0.5011, 0.3369, 0.5964], ["C", 0.6669, 0.667, 0.5969], ["C", 0.8334, 0.9996, 0.5966], ["C", 0.6668, 0.1668, 0.5964], ["C", 0.8334, 0.5012, 0.5952], ["C", 0.0002, 0.836, 0.597], ["C", 0.9981, 0.3327, 0.5952], ["Si", 0.1672, 0.6682, 0.5546], ["Si", 0.3331, 0.0004, 0.5545], ["Si", 0.1667, 0.1677, 0.5544], ["Si", 0.3344, 0.5006, 0.5549], ["Si", 0.5008, 0.8339, 0.5551], ["Si", 0.5, 0.3343, 0.5543], ["Si", 0.6658, 0.6664, 0.5546], ["Si", 0.833, 0.9993, 0.5543], ["Si", 0.6663, 0.1663, 0.5542], ["Si", 0.833, 0.5001, 0.5536], ["Si", 0.0005, 0.8339, 0.5546], ["Si", 0.9999, 0.3326, 0.5537], ["C", 0.1667, 0.5, 0.5403], ["C", 0.3333, 0.8333, 0.5403], ["C", 0.1667, 1.0, 0.5403], ["C", 0.3333, 0.3333, 0.5403], ["C", 0.5, 0.6667, 0.5403], ["C", 0.5, 0.1667, 0.5403], ["C", 0.6667, 0.5, 0.5403], ["C", 0.8333, 0.8333, 0.5403], ["C", 0.6667, 1.0, 0.5403], ["C", 0.8333, 0.3333, 0.5403], ["C", 0.0, 0.6667, 0.5403], ["C", 0.0, 0.1667, 0.5403], ["Si", 0.1667, 0.5, 0.4981], ["Si", 0.3333, 0.8333, 0.4981], ["Si", 0.1667, 1.0, 0.4981], ["Si", 0.3333, 0.3333, 0.4981], ["Si", 0.5, 0.6667, 0.4981], ["Si", 0.5, 0.1667, 0.4981], ["Si", 0.6667, 0.5, 0.4981], ["Si", 0.8333, 0.8333, 0.4981], ["Si", 0.6667, 1.0, 0.4981], ["Si", 0.8333, 0.3333, 0.4981], ["Si", 0.0, 0.6667, 0.4981], ["Si", 0.0, 0.1667, 0.4981], ["C", 0.1667, 0.6667, 0.4841], ["C", 0.3333, 0.0, 0.4841], ["C", 0.1667, 0.1667, 0.4841], ["C", 0.3333, 0.5, 0.4841], ["C", 0.5, 0.8333, 0.4841], ["C", 0.5, 0.3333, 0.4841], ["C", 0.6667, 0.6667, 0.4841], ["C", 0.8333, 0.0, 0.4841], ["C", 0.6667, 0.1667, 0.4841], ["C", 0.8333, 0.5, 0.4841], ["C", 0.0, 0.8333, 0.4841], ["C", 0.0, 0.3333, 0.4841], ["Si", 0.1667, 0.6667, 0.442], ["Si", 0.3333, 0.0, 0.442], ["Si", 0.1667, 0.1667, 0.442], ["Si", 0.3333, 0.5, 0.442], ["Si", 0.5, 0.8333, 0.442], ["Si", 0.5, 0.3333, 0.442], ["Si", 0.6667, 0.6667, 0.442], ["Si", 0.8333, 0.0, 0.442], ["Si", 0.6667, 0.1667, 0.442], ["Si", 0.8333, 0.5, 0.442], ["Si", 0.0, 0.8333, 0.442], ["Si", 0.0, 0.3333, 0.442], ["C", 1.0, 0.5, 0.4282], ["C", 0.1667, 0.8333, 0.4282], ["C", 0.0, 0.0, 0.4282], ["C", 0.1667, 0.3333, 0.4282], ["C", 0.3333, 0.6667, 0.4282], ["C", 0.3333, 0.1667, 0.4282], ["C", 0.5, 0.5, 0.4282], ["C", 0.6667, 0.8333, 0.4282], ["C", 0.5, 1.0, 0.4282], ["C", 0.6667, 0.3333, 0.4282], ["C", 0.8333, 0.6667, 0.4282], ["C", 0.8333, 0.1667, 0.4282], ["Si", 1.0, 0.5, 0.386], ["Si", 0.1667, 0.8333, 0.386], ["Si", 0.0, 0.0, 0.386], ["Si", 0.1667, 0.3333, 0.386], ["Si", 0.3333, 0.6667, 0.386], ["Si", 0.3333, 0.1667, 0.386], ["Si", 0.5, 0.5, 0.386], ["Si", 0.6667, 0.8333, 0.386], ["Si", 0.5, 1.0, 0.386], ["Si", 0.6667, 0.3333, 0.386], ["Si", 0.8333, 0.6667, 0.386], ["Si", 0.8333, 0.1667, 0.386], ["C", 0.1667, 0.6667, 0.3719], ["C", 0.3333, 0.0, 0.3719], ["C", 0.1667, 0.1667, 0.3719], ["C", 0.3333, 0.5, 0.3719], ["C", 0.5, 0.8333, 0.3719], ["C", 0.5, 0.3333, 0.3719], ["C", 0.6667, 0.6667, 0.3719], ["C", 0.8333, 0.0, 0.3719], ["C", 0.6667, 0.1667, 0.3719], ["C", 0.8333, 0.5, 0.3719], ["C", 0.0, 0.8333, 0.3719], ["C", 0.0, 0.3333, 0.3719], ["H", 0.1667, 0.6667, 0.3481], ["H", 0.3333, 0.0, 0.3481], ["H", 0.1667, 0.1667, 0.3481], ["H", 0.3333, 0.5, 0.3481], ["H", 0.5, 0.8333, 0.3481], ["H", 0.5, 0.3333, 0.3481], ["H", 0.6667, 0.6667, 0.3481], ["H", 0.8333, 0.0, 0.3481], ["H", 0.6667, 0.1667, 0.3481], ["H", 0.8333, 0.5, 0.3481], ["H", 0.0, 0.8333, 0.3481], ["H", 0.0, 0.3333, 0.3481], ["Si", 0.0026, 0.4954, 0.0025], ["Si", 0.1679, 0.8351, 0.9986], ["Si", 0.9934, 0.9977, 0.9999], ["Si", 0.1673, 0.3317, 0.0008], ["Si", 0.3302, 0.6678, 0.9979], ["Si", 0.3306, 0.1693, 0.9992], ["Si", 0.5045, 0.4982, 0.9989], ["Si", 0.6638, 0.8238, 0.9975], ["Si", 0.4965, 0.999, 0.0009], ["Si", 0.6628, 0.3259, 0.0002], ["Si", 0.8352, 0.6597, 0.9987], ["Si", 0.8313, 0.1622, 0.0022], ["C", 0.1653, 0.6665, 0.014], ["C", 0.3317, 0.0013, 0.0139], ["C", 0.1627, 0.1636, 0.0138], ["C", 0.3357, 0.5006, 0.012], ["C", 0.4991, 0.8315, 0.0125], ["C", 0.4991, 0.3313, 0.0139], ["C", 0.6684, 0.662, 0.0135], ["C", 0.8287, 0.9942, 0.014], ["C", 0.6647, 0.1632, 0.0151], ["C", 0.8328, 0.4939, 0.0139], ["C", 0.9983, 0.8319, 0.0125], ["C", 0.0011, 0.3295, 0.0151], ["Si", 0.1668, 0.6673, 0.0559], ["Si", 0.3328, 0.0003, 0.0559], ["Si", 0.1658, 0.1657, 0.056], ["Si", 0.3344, 0.5007, 0.0552], ["Si", 0.5, 0.8328, 0.0552], ["Si", 0.4999, 0.333, 0.0559], ["Si", 0.6671, 0.6658, 0.0555], ["Si", 0.832, 0.9981, 0.056], ["Si", 0.6659, 0.166, 0.0566], ["Si", 0.8327, 0.499, 0.0561], ["Si", 0.9994, 0.8329, 0.0554], ["Si", 0.0004, 0.3325, 0.0567], ["C", 0.1667, 0.5, 0.07], ["C", 0.3333, 0.8333, 0.07], ["C", 0.1667, 1.0, 0.07], ["C", 0.3333, 0.3333, 0.07], ["C", 0.5, 0.6667, 0.07], ["C", 0.5, 0.1667, 0.07], ["C", 0.6667, 0.5, 0.07], ["C", 0.8333, 0.8333, 0.07], ["C", 0.6667, 1.0, 0.07], ["C", 0.8333, 0.3333, 0.07], ["C", 0.0, 0.6667, 0.07], ["C", 0.0, 0.1667, 0.07], ["Si", 0.1667, 0.5, 0.1121], ["Si", 0.3333, 0.8333, 0.1121], ["Si", 0.1667, 1.0, 0.1121], ["Si", 0.3333, 0.3333, 0.1121], ["Si", 0.5, 0.6667, 0.1121], ["Si", 0.5, 0.1667, 0.1121], ["Si", 0.6667, 0.5, 0.1121], ["Si", 0.8333, 0.8333, 0.1121], ["Si", 0.6667, 1.0, 0.1121], ["Si", 0.8333, 0.3333, 0.1121], ["Si", 0.0, 0.6667, 0.1121], ["Si", 0.0, 0.1667, 0.1121], ["C", 0.1667, 0.6667, 0.1262], ["C", 0.3333, 0.0, 0.1262], ["C", 0.1667, 0.1667, 0.1262], ["C", 0.3333, 0.5, 0.1262], ["C", 0.5, 0.8333, 0.1262], ["C", 0.5, 0.3333, 0.1262], ["C", 0.6667, 0.6667, 0.1262], ["C", 0.8333, 0.0, 0.1262], ["C", 0.6667, 0.1667, 0.1262], ["C", 0.8333, 0.5, 0.1262], ["C", 0.0, 0.8333, 0.1262], ["C", 0.0, 0.3333, 0.1262], ["Si", 0.1667, 0.6667, 0.1682], ["Si", 0.3333, 0.0, 0.1682], ["Si", 0.1667, 0.1667, 0.1682], ["Si", 0.3333, 0.5, 0.1682], ["Si", 0.5, 0.8333, 0.1682], ["Si", 0.5, 0.3333, 0.1682], ["Si", 0.6667, 0.6667, 0.1682], ["Si", 0.8333, 0.0, 0.1682], ["Si", 0.6667, 0.1667, 0.1682], ["Si", 0.8333, 0.5, 0.1682], ["Si", 0.0, 0.8333, 0.1682], ["Si", 0.0, 0.3333, 0.1682], ["C", 1.0, 0.5, 0.1821], ["C", 0.1667, 0.8333, 0.1821], ["C", 0.0, 0.0, 0.1821], ["C", 0.1667, 0.3333, 0.1821], ["C", 0.3333, 0.6667, 0.1821], ["C", 0.3333, 0.1667, 0.1821], ["C", 0.5, 0.5, 0.1821], ["C", 0.6667, 0.8333, 0.1821], ["C", 0.5, 1.0, 0.1821], ["C", 0.6667, 0.3333, 0.1821], ["C", 0.8333, 0.6667, 0.1821], ["C", 0.8333, 0.1667, 0.1821], ["Si", 1.0, 0.5, 0.2243], ["Si", 0.1667, 0.8333, 0.2243], ["Si", 0.0, 0.0, 0.2243], ["Si", 0.1667, 0.3333, 0.2243], ["Si", 0.3333, 0.6667, 0.2243], ["Si", 0.3333, 0.1667, 0.2243], ["Si", 0.5, 0.5, 0.2243], ["Si", 0.6667, 0.8333, 0.2243], ["Si", 0.5, 1.0, 0.2243], ["Si", 0.6667, 0.3333, 0.2243], ["Si", 0.8333, 0.6667, 0.2243], ["Si", 0.8333, 0.1667, 0.2243], ["C", 0.1667, 0.6667, 0.2383], ["C", 0.3333, 0.0, 0.2383], ["C", 0.1667, 0.1667, 0.2383], ["C", 0.3333, 0.5, 0.2383], ["C", 0.5, 0.8333, 0.2383], ["C", 0.5, 0.3333, 0.2383], ["C", 0.6667, 0.6667, 0.2383], ["C", 0.8333, 0.0, 0.2383], ["C", 0.6667, 0.1667, 0.2383], ["C", 0.8333, 0.5, 0.2383], ["C", 0.0, 0.8333, 0.2383], ["C", 0.0, 0.3333, 0.2383], ["H", 0.1667, 0.6667, 0.2622], ["H", 0.3333, 0.0, 0.2622], ["H", 0.1667, 0.1667, 0.2622], ["H", 0.3333, 0.5, 0.2622], ["H", 0.5, 0.8333, 0.2622], ["H", 0.5, 0.3333, 0.2622], ["H", 0.6667, 0.6667, 0.2622], ["H", 0.8333, 0.0, 0.2622], ["H", 0.6667, 0.1667, 0.2622], ["H", 0.8333, 0.5, 0.2622], ["H", 0.0, 0.8333, 0.2622], ["H", 0.0, 0.3333, 0.2622], ["N", 0.8638, 0.3787, 0.9127], ["Al", 0.5808, 0.7404, 0.8436], ["Al", 0.8255, 0.2045, 0.7184], ["N", 0.7095, 0.0456, 0.9152], ["N", 0.5488, 0.7645, 0.8035], ["O", 0.9874, 0.0077, 0.9617], ["O", 0.9978, 0.4744, 0.9651], ["O", 0.0166, 0.877, 0.8599], ["O", 0.3189, 0.9253, 0.8092], ["O", 0.6669, 0.4162, 0.7551], ["O", 0.3107, 0.6704, 0.9625], ["Al", 0.4932, 0.1689, 0.664], ["Al", 0.3173, 0.3425, 0.6648], ["N", 0.1979, 0.0862, 0.7029], ["Al", 0.5652, 0.8881, 0.7213], ["N", 0.6636, 0.315, 0.9608], ["O", 0.8547, 0.5638, 0.874], ["Al", 0.7963, 0.6283, 0.8161], ["O", 0.1589, 0.0244, 0.9177], ["Al", 0.7059, 0.0866, 0.7792], ["Al", 0.4377, 0.1687, 0.8754], ["O", 0.4873, 0.0134, 0.6482], ["N", 0.4466, 0.3097, 0.8476], ["Al", 0.5834, 0.2497, 0.7368], ["O", 0.1619, 0.5486, 0.9153], ["Al", 0.2844, 0.2814, 0.8266], ["N", 0.6713, 0.8023, 0.9603], ["Al", 0.0778, 0.3961, 0.9385], ["Al", 0.8403, 0.4656, 0.9481], ["Al", 0.0151, 0.5572, 0.8914], ["O", 0.6914, 0.0344, 0.6987], ["Al", 0.9777, 0.7511, 0.7708], ["Al", 0.8334, 0.3246, 0.6605], ["O", 0.7374, 0.4375, 0.8108], ["N", 0.6082, 0.1158, 0.8104], ["Al", 0.5338, 0.926, 0.8974], ["Al", 0.2499, 0.7373, 0.7286], ["Al", 0.6861, 0.65, 0.9403], ["O", 0.2404, 0.8702, 0.7509], ["O", 0.6997, 0.8492, 0.7412], ["O", 0.8725, 0.8916, 0.694], ["Al", 0.7906, 0.7371, 0.6739], ["O", 0.833, 0.1627, 0.6468], ["N", 0.6304, 0.2261, 0.8662], ["N", 0.7606, 0.5929, 0.7033], ["Al", 0.0776, 0.6016, 0.8218], ["N", 0.8481, 0.0338, 0.7873], ["N", 0.1759, 0.8482, 0.9603], ["Al", 0.8134, 0.4065, 0.7748], ["O", 0.5447, 0.2715, 0.6984], ["Al", 0.1437, 0.9102, 0.8881], ["N", 0.6995, 0.6619, 0.8486], ["Al", 0.0397, 0.08, 0.7816], ["N", 0.0649, 0.503, 0.8571], ["O", 0.0301, 0.23, 0.9168], ["Al", 0.2501, 0.5309, 0.8523], ["Al", 0.2835, 0.8003, 0.6714], ["N", 0.1666, 0.3563, 0.6494], ["O", 0.494, 0.695, 0.7038], ["Al", 0.9983, 0.8026, 0.9377], ["O", 0.483, 0.4921, 0.7448], ["O", 0.529, 0.493, 0.9619], ["N", 0.6676, 0.3272, 0.6477], ["Al", 0.9387, 0.5519, 0.71], ["O", 0.4962, 0.0234, 0.964], ["Al", 0.0891, 0.5091, 0.7658], ["O", 0.3945, 0.8677, 0.705], ["Al", 0.6741, 0.0953, 0.8471], ["N", 0.6845, 0.8264, 0.6518], ["O", 0.1651, 0.0968, 0.8124], ["N", 0.3257, 0.1834, 0.9606], ["N", 0.2763, 0.6498, 0.819], ["O", 0.5306, 0.9522, 0.7581], ["Al", 0.6457, 0.4497, 0.6753], ["O", 0.169, 0.3394, 0.8413], ["Al", 0.67, 0.1451, 0.9473], ["N", 0.5041, 0.5021, 0.6538], ["N", 0.9532, 0.1409, 0.7144], ["Al", 0.8525, 0.7341, 0.8768], ["Al", 0.429, 0.8474, 0.8214], ["Al", 0.3767, 0.6009, 0.791], ["Al", 0.7971, 0.938, 0.9351], ["Al", 0.1541, 0.9248, 0.8284], ["O", 0.0044, 0.0135, 0.647], ["N", 0.7747, 0.69, 0.7778], ["N", 0.1373, 0.6375, 0.696], ["N", 0.552, 0.8956, 0.8576], ["O", 0.8225, 0.1594, 0.9659], ["N", 0.5988, 0.4605, 0.907], ["Al", 0.1607, 0.0167, 0.6655], ["Al", 0.5007, 0.6804, 0.6646], ["O", 0.2871, 0.0034, 0.8625], ["N", 0.4013, 0.1602, 0.7577], ["N", 0.8749, 0.3677, 0.6979], ["N", 0.0272, 0.9362, 0.7556], ["N", 0.9721, 0.581, 0.752], ["Al", 0.8277, 0.0173, 0.6742], ["Al", 0.5999, 0.2772, 0.8276], ["Al", 0.6819, 0.5786, 0.7432], ["N", 0.984, 0.4153, 0.7984], ["N", 0.0793, 0.7382, 0.908], ["N", 0.7426, 0.2297, 0.7522], ["Al", 0.4021, 0.9985, 0.7741], ["Al", 0.891, 0.9554, 0.7304], ["Al", 0.8704, 0.2096, 0.8982], ["O", 0.864, 0.1859, 0.8577], ["N", 0.3338, 0.1828, 0.6489], ["Al", 0.3321, 0.0208, 0.9417], ["O", 0.1825, 0.2347, 0.7571], ["N", 0.8454, 0.6399, 0.9596], ["O", 0.1583, 0.3218, 0.9634], ["Al", 0.2265, 0.7257, 0.9343], ["O", 0.9898, 0.4804, 0.644], ["O", 0.3648, 0.4175, 0.7972], ["Al", 0.1432, 0.155, 0.9422], ["Al", 0.5394, 0.4935, 0.8691], ["Al", 0.1436, 0.2139, 0.7168], ["N", 0.1748, 0.8614, 0.6508], ["Al", 0.3761, 0.3219, 0.7648], ["Al", 0.1463, 0.5084, 0.6664], ["Al", 0.7243, 0.3954, 0.8895], ["O", 0.8257, 0.6476, 0.6458], ["O", 0.3743, 0.8802, 0.9153], ["O", 0.2785, 0.3893, 0.7024], ["N", 0.8333, 0.8044, 0.9138], ["Al", 0.2142, 0.0184, 0.7382], ["Al", 0.996, 0.3307, 0.835], ["Al", 0.506, 0.3279, 0.9404], ["Al", 0.72, 0.8325, 0.781], ["N", 0.014, 0.7316, 0.8118], ["Al", 0.3748, 0.5439, 0.725], ["N", 0.3299, 0.6722, 0.6503], ["O", 0.4296, 0.5803, 0.8639], ["O", 0.4545, 0.1625, 0.9149], ["N", 0.2794, 0.5968, 0.753]]}, "definitions": "The barrier for holes is the channel's valence edge less the insulator's, and that for electrons is the insulator's conduction edge less the channel's. By our own rule, the glass's valence edge passes over one filled level for every 20 anions, which in oxides usually puts it 0.2 to 0.7 eV under the highest, and with nitrogen can put it further. Its conduction edge passes over up to as many empty levels that are spread over fewer than ten atoms.", "run_times": ["r²SCAN and HSE06 on the channel's crystal (8 atoms): 8 s on 16 vCPUs (Intel Xeon).", "melt, quench and vibrations of the glass with PET-MAD, 6 runs (132 atoms): 2,852 to 2,933 s each on 4 vCPUs (AMD EPYC).", "r²SCAN relaxation of the glass in the DFT code, 6 runs (132 atoms): 133 to 817 s each on 16 vCPUs (AMD EPYC, Intel Xeon).", "levels of the glass in the DFT code, once with HSE06 and twice with dielectric-dependent PBE0, 6 runs (132 atoms): 118 to 254 s each on 16 vCPUs (AMD EPYC, Intel Xeon).", "melt and quench of the insulator on the channel with PET-MAD, 10 runs (303 atoms): 832 to 2,089 s each on 16 vCPUs (AMD EPYC, Intel Xeon).", "r²SCAN relaxation of the stack in the DFT code, 10 runs (399 atoms): 154 to 648 s each on 16 vCPUs (AMD EPYC, Intel Xeon)."]}